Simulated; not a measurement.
{"formula": "Ni0.625Mg0.375O", "space_group": "Fm-3m", "property": "random alloy", "of": {"alloy": "Ni1-xMgxO", "x": 0.375}, "method": {"name": "r²SCAN+U (U = 2.4 eV on Ni) on a special quasirandom cell of 64 atoms, at 0 K and without the entropy of mixing; the gap is HSE06's without spin–orbit coupling, from that cell's highest filled level to its lowest empty one", "program": "The DFT code, and icet 4.0 for the arrangement", "known_error": "In our tests on 44 magnetic insulators of 3d metals, HSE06 missed the measured gap, mostly an edge of absorption, by 0.7 eV on average, and was usually too wide."}, "notes": ["The gap is that of one small arrangement, whose outermost levels may lie on a few atoms, so it can differ in a larger cell.", "The cell's spins were started in the antiferromagnetic order that was found for NiO. No other start was tried, so a lower state may exist, and a real alloy's spins may be disordered. The mixing energy is taken from each end member's own lowest state, which for MgO has no moments.", "r²SCAN+U can choose the wrong magnetic order for an end member, or give one to a crystal that really has none.", "The distances are means over each shared site's 6 nearest atoms.", "The formation energy is relative to hcp Mg, Ni's fitted energy and O₂'s fitted energy."], "values": {"band_gap_eV": 4.77, "mixing_energy_meV_per_atom": -7.3, "interaction_parameter_eV_per_shared_site": -0.062, "formation_energy_eV_per_atom": -1.921, "net_spin_moment_μB_per_atom": null, "mean_sizes_of_spin_moments_in_atomic_spheres_μB": {"Ni": 1.67}, "density_g_per_cm3": 5.58, "volume_Å3_per_atom": 9.19, "volume_above_vegards_law_percent": -0.1, "mean_nearest_neighbour_distances_Å": {"Ni–O": 2.1, "Mg–O": 2.09}}, "structure": {"cell": {"a": 4.189}, "sites": [[{"Ni": 0.625, "Mg": 0.375}, "4a", 0, 0, 0], ["O", "4b", 0.5, 0.5, 0.5]], "relaxed_in": "r²SCAN+U", "starting_structure": "one between the relaxed NiO and MgO, both begun in the structure of NiO, which is a measured one from the Crystallography Open Database"}, "ground_state": {"method": "r²SCAN+U", "program": "dft", "energy_above_hull_meV_per_atom": 6}, "notes_on_the_results": {"notes": ["Among measured and predicted phases the hull is of MgNi3O4 (Pm-3m) and Mg3NiO4 (Pm-3m), and lies 13 meV per atom below the end members in this structure, from which the mixing energy is taken.", "The cell's net moment of 0.06 μB per atom doesn't count as a value, since it depends on how this one arrangement shares the atoms between the two directions of spin.", "The structure is the supercell's average, in NiO's symmetry, and the atoms lie up to 0.03 Å from its sites. A learned potential took the relaxation's first steps, and DFT finished it.", "Another structure of this formula, one from Alexandria in space group R-3m, lies 3 meV per atom above the crystal, which counts as a tie, and has nearly the same volume."]}, "run_times": {"this_property": ["r²SCAN+U single point, 10 runs: from 2 s (2 atoms, 8×8×8 k-mesh, spin-polarised) to 8 s (4 atoms, 1,323 k-points, spin-polarised) on 4 vCPUs, summing to 35 s.", "r²SCAN+U single point (64 atoms, 96 k-points, spin-polarised): 4.7 min on 32 vCPUs (AMD EPYC).", "r²SCAN+U relaxation, 2 runs (spin-polarised, 5 steps): 5 s (2 atoms, 8×8×8 k-mesh) and 8 s (4 atoms, 256 k-points) on 4 vCPUs (Intel Xeon).", "r²SCAN+U relaxation (64 atoms, 3×3×3 k-mesh, spin-polarised, 4 steps): 12 min on 16 vCPUs (AMD EPYC).", "r²SCAN+U single point with band energies, 2 runs (4 atoms, 1,323 k-points, spin-polarised): 9 s (bands at 156 k-points) and 9 s (bands at 35 k-points) on 4 vCPUs (Intel Xeon).", "r²SCAN+U single point with band energies, 3 runs (64 atoms, 96 k-points, spin-polarised): from 19 min (bands at 15 k-points) to 52 min (bands at 98 k-points) on 16 vCPUs, summing to 93 min.", "The learned potential PET-MAD, first guess at the structure, which DFT may not use (2 atoms): 14 s on 4 vCPUs (AMD EPYC).", "r²SCAN single point, 3 runs (2 atoms): from 1 s (8×8×8 k-mesh, spin-polarised) to 2 s (2,000 k-points) on 4 vCPUs (Intel Xeon), summing to 5 s.", "r²SCAN relaxation, 3 runs (2 atoms): from 1 s (8×8×8 k-mesh, 4 steps) to 2 s (6×6×6 k-mesh, 6 steps) on 4 vCPUs (Intel Xeon), summing to 4 s.", "r²SCAN single point with band energies, 2 runs (2 atoms, 2,000 k-points): 1 s (bands at 108 k-points) and 2 s (bands at 2 k-points) on 4 vCPUs (Intel Xeon).", "The learned potential PET-OMat, relaxations of the shaken end members, with the choice of their supercell (64 atoms): 29 s on 4 vCPUs (AMD EPYC).", "icet and the learned potential PET-OMat, search for a special quasirandom structure, and its relaxation to start DFT from (64 atoms): 41 s on 4 vCPUs (AMD EPYC).", "HSE06 single point with band energies (64 atoms, 8 k-points, bands at 2 k-points, spin-polarised): 11 min on 32 vCPUs (AMD EPYC).", "Together these used 37 vCPU-hours.", "Its runs, timed or not, include those on its pure end members."]}}